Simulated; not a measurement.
{"series": "Ions by the loss of Me from MMe(iPr), in the gas", "what_changes": "the central atom, M", "about": "These values are gathered from the members' own records, and the series may have further members that aren't given here. A pair of members is compared in the methods that have both. The methods disagree on it if two put it in opposite orders, each by more than any stated margin, and it's otherwise too close to tell if one is within that margin. Signs are counted likewise. A percentage is null where the mean size is within the margin. Agreement between methods doesn't show that they're right.", "quantities": [{"quantity": "the threshold at 0 K of dissociative attachment, with the electron on what is lost, in eV", "methods_and_checks": ["A threshold is the least energy that an electron has to bring for the parts at rest, with no barrier or resonance calculated, and a negative one means that the step gives out energy. Single points in PySCF, in a triple-zeta basis with diffuse functions (quadruple zeta for CCSD(T)), on ωB97X-D3(BJ) structures, with a shared spin–orbit shift and, unless the value is vertical, zero-point energy. A member may never have been made. Each ion has the lowest form that any start reached. Other isomers weren't searched for, and may lie lower. Thresholds of attachment aren't checked against measurements."], "members": [{"member": "e⁻ + ZnMe(iPr) → Zn(iPr) + CH3⁻", "ωB97M-V": 2.98, "PBE0-D3(BJ)": 2.96, "r²SCAN-D4": 2.9, "B2GP-PLYP-D3(BJ)": 2.96, "CCSD(T)": 3.03}, {"member": "e⁻ + AlMe(iPr) → Al(iPr) + CH3⁻", "ωB97M-V": 1.75, "PBE0-D3(BJ)": 2.07, "r²SCAN-D4": 2.16, "B2GP-PLYP-D3(BJ)": 1.91, "CCSD(T)": 1.8}, {"member": "e⁻ + GaMe(iPr) → Ga(iPr) + CH3⁻", "ωB97M-V": 1.37, "PBE0-D3(BJ)": 1.57, "r²SCAN-D4": 1.62, "B2GP-PLYP-D3(BJ)": 1.46, "CCSD(T)": 1.37}, {"member": "e⁻ + InMe(iPr) → In(iPr) + CH3⁻", "ωB97M-V": 1.13, "PBE0-D3(BJ)": 1.25, "r²SCAN-D4": 1.29, "B2GP-PLYP-D3(BJ)": 1.1, "CCSD(T)": 1.05}, {"member": "e⁻ + SeMe(iPr) → Se(iPr) + CH3⁻", "ωB97M-V": 2.57, "PBE0-D3(BJ)": 2.7, "r²SCAN-D4": 2.59, "B2GP-PLYP-D3(BJ)": 2.62, "CCSD(T)": 2.59}], "agreement": {"margin": 0.05, "all methods": {"on_each_member's_sign": {"agree": 5, "disagree": 0}, "on_each_pair's_order": {"agree": 10, "disagree": 0}}, "PBE0-D3(BJ) against ωB97M-V": {"on_each_member's_sign": {"agree": 5, "disagree": 0}, "on_each_pair's_order": {"agree": 10, "disagree": 0}, "mean_difference": 0.15, "mean_absolute_difference_as_percent_of_the_mean_size": 8.1, "mean_absolute_difference_in_changes_between_members_as_percent_of_their_mean_size": 15.5}, "r²SCAN-D4 against ωB97M-V": {"on_each_member's_sign": {"agree": 5, "disagree": 0}, "on_each_pair's_order": {"agree": 10, "disagree": 0}, "mean_difference": 0.152, "mean_absolute_difference_as_percent_of_the_mean_size": 9.4, "mean_absolute_difference_in_changes_between_members_as_percent_of_their_mean_size": 24.7}, "B2GP-PLYP-D3(BJ) against ωB97M-V": {"on_each_member's_sign": {"agree": 5, "disagree": 0}, "on_each_pair's_order": {"agree": 10, "disagree": 0}, "mean_difference": 0.05, "mean_absolute_difference_as_percent_of_the_mean_size": 3.6, "mean_absolute_difference_in_changes_between_members_as_percent_of_their_mean_size": 10.0}, "CCSD(T) against ωB97M-V": {"on_each_member's_sign": {"agree": 5, "disagree": 0}, "on_each_pair's_order": {"agree": 10, "disagree": 0}, "mean_difference": 0.008, "mean_absolute_difference_as_percent_of_the_mean_size": 2.0, "mean_absolute_difference_in_changes_between_members_as_percent_of_their_mean_size": 6.3}}}, {"quantity": "the threshold at 0 K of dissociative ionisation, in eV", "methods_and_checks": ["A threshold is the least energy that an electron has to bring for the parts at rest, with no barrier or resonance calculated, and a negative one means that the step gives out energy. Single points in PySCF, in a triple-zeta basis with diffuse functions (quadruple zeta for CCSD(T)), on ωB97X-D3(BJ) structures, with a shared spin–orbit shift and, unless the value is vertical, zero-point energy. A member may never have been made. Each ion has the lowest form that any start reached. Other isomers weren't searched for, and may lie lower. The check that follows covers only the members that are marked as within it. On 16 measured thresholds of dissociative ionisation (of halomethanes, three hydrides and three carbonyls), ωB97M-V is off by a mean of 0.25 eV (2.1%), which passes the limit of 3% that was set beforehand, as do its trends."], "members": [{"member": "e⁻ + ZnMe(iPr) → Zn(iPr)⁺ + CH3 + 2 e⁻", "ωB97M-V": 9.8, "PBE0-D3(BJ)": 9.63, "r²SCAN-D4": 9.6, "B2GP-PLYP-D3(BJ)": 9.62, "CCSD(T)": 9.84}, {"member": "e⁻ + AlMe(iPr) → Al(iPr)⁺ + CH3 + 2 e⁻", "ωB97M-V": 8.94, "PBE0-D3(BJ)": 9.05, "r²SCAN-D4": 9.02, "B2GP-PLYP-D3(BJ)": 8.99, "CCSD(T)": 9.17}, {"member": "e⁻ + GaMe(iPr) → Ga(iPr)⁺ + CH3 + 2 e⁻", "ωB97M-V": 8.46, "PBE0-D3(BJ)": 8.41, "r²SCAN-D4": 8.38, "B2GP-PLYP-D3(BJ)": 8.42, "CCSD(T)": 8.58}, {"member": "e⁻ + InMe(iPr) → In(iPr)⁺ + CH3 + 2 e⁻", "ωB97M-V": 7.82, "PBE0-D3(BJ)": 7.68, "r²SCAN-D4": 7.6, "B2GP-PLYP-D3(BJ)": 7.62, "CCSD(T)": 7.81}, {"member": "e⁻ + SeMe(iPr) → Se(iPr)⁺ + CH3 + 2 e⁻", "ωB97M-V": 11.16, "PBE0-D3(BJ)": 11.08, "r²SCAN-D4": 10.92, "B2GP-PLYP-D3(BJ)": 11.06, "CCSD(T)": 11.2}], "agreement": {"margin": 0.05, "all methods": {"on_each_member's_sign": {"agree": 5, "disagree": 0}, "on_each_pair's_order": {"agree": 10, "disagree": 0}}, "PBE0-D3(BJ) against ωB97M-V": {"on_each_member's_sign": {"agree": 5, "disagree": 0}, "on_each_pair's_order": {"agree": 10, "disagree": 0}, "mean_difference": -0.066, "mean_absolute_difference_as_percent_of_the_mean_size": 1.2, "mean_absolute_difference_in_changes_between_members_as_percent_of_their_mean_size": 8.1}, "r²SCAN-D4 against ωB97M-V": {"on_each_member's_sign": {"agree": 5, "disagree": 0}, "on_each_pair's_order": {"agree": 10, "disagree": 0}, "mean_difference": -0.132, "mean_absolute_difference_as_percent_of_the_mean_size": 1.8, "mean_absolute_difference_in_changes_between_members_as_percent_of_their_mean_size": 9.7}, "B2GP-PLYP-D3(BJ) against ωB97M-V": {"on_each_member's_sign": {"agree": 5, "disagree": 0}, "on_each_pair's_order": {"agree": 10, "disagree": 0}, "mean_difference": -0.094, "mean_absolute_difference_as_percent_of_the_mean_size": 1.2, "mean_absolute_difference_in_changes_between_members_as_percent_of_their_mean_size": 8.0}, "CCSD(T) against ωB97M-V": {"on_each_member's_sign": {"agree": 5, "disagree": 0}, "on_each_pair's_order": {"agree": 10, "disagree": 0}, "mean_difference": 0.084, "mean_absolute_difference_as_percent_of_the_mean_size": 1.0, "mean_absolute_difference_in_changes_between_members_as_percent_of_their_mean_size": 7.0}}}, {"quantity": "the threshold at 0 K of dissociative attachment, with the electron on what remains, in eV", "methods_and_checks": ["A threshold is the least energy that an electron has to bring for the parts at rest, with no barrier or resonance calculated, and a negative one means that the step gives out energy. Single points in PySCF, in a triple-zeta basis with diffuse functions (quadruple zeta for CCSD(T)), on ωB97X-D3(BJ) structures, with a shared spin–orbit shift and, unless the value is vertical, zero-point energy. A member may never have been made. Each ion has the lowest form that any start reached. Other isomers weren't searched for, and may lie lower. Thresholds of attachment aren't checked against measurements."], "members": [{"member": "e⁻ + ZnMe(iPr) → Zn(iPr)⁻ + CH3", "ωB97M-V": 2.23, "PBE0-D3(BJ)": 2.16, "r²SCAN-D4": 2.07, "B2GP-PLYP-D3(BJ)": 2.17, "CCSD(T)": 2.25}, {"member": "e⁻ + InMe(iPr) → In(iPr)⁻ + CH3", "ωB97M-V": 0.96, "PBE0-D3(BJ)": 0.84, "r²SCAN-D4": 0.73, "B2GP-PLYP-D3(BJ)": 0.83, "CCSD(T)": 0.84}, {"member": "e⁻ + SeMe(iPr) → Se(iPr)⁻ + CH3", "ωB97M-V": 0.81, "PBE0-D3(BJ)": 0.84, "r²SCAN-D4": 0.64, "B2GP-PLYP-D3(BJ)": 0.76, "CCSD(T)": 0.75}], "agreement": {"margin": 0.05, "all methods": {"on_each_member's_sign": {"agree": 3, "disagree": 0}, "on_each_pair's_order": {"agree": 2, "disagree": 0, "too_close_to_tell": 1}}, "PBE0-D3(BJ) against ωB97M-V": {"on_each_member's_sign": {"agree": 3, "disagree": 0}, "on_each_pair's_order": {"agree": 2, "disagree": 0, "too_close_to_tell": 1}, "mean_difference": -0.0533, "mean_absolute_difference_as_percent_of_the_mean_size": 5.5, "mean_absolute_difference_in_changes_between_members_as_percent_of_their_mean_size": 10.6}, "r²SCAN-D4 against ωB97M-V": {"on_each_member's_sign": {"agree": 3, "disagree": 0}, "on_each_pair's_order": {"agree": 3, "disagree": 0}, "mean_difference": -0.187, "mean_absolute_difference_as_percent_of_the_mean_size": 14.0, "mean_absolute_difference_in_changes_between_members_as_percent_of_their_mean_size": 4.9}, "B2GP-PLYP-D3(BJ) against ωB97M-V": {"on_each_member's_sign": {"agree": 3, "disagree": 0}, "on_each_pair's_order": {"agree": 3, "disagree": 0}, "mean_difference": -0.08, "mean_absolute_difference_as_percent_of_the_mean_size": 6.0, "mean_absolute_difference_in_changes_between_members_as_percent_of_their_mean_size": 5.6}, "CCSD(T) against ωB97M-V": {"on_each_member's_sign": {"agree": 3, "disagree": 0}, "on_each_pair's_order": {"agree": 3, "disagree": 0}, "mean_difference": -0.0533, "mean_absolute_difference_as_percent_of_the_mean_size": 5.0, "mean_absolute_difference_in_changes_between_members_as_percent_of_their_mean_size": 9.9}}}]}